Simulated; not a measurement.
{"material": "amorphous Ge₁₀S₇₄Te₁₁Se₅", "family": "selector and phase-change alloys", "design": {"base": "S", "second": "Se", "second_percent": 5, "third": "Te", "third_percent": 11, "fourth": "Ge", "fourth_percent": 10}, "nominal_atomic_percent": {"Ge": 10.0, "S": 74.0, "Se": 5.0, "Te": 11.0}, "method": "One cell of this glass, which learned potentials quenched from the melt and DFT then relaxed. One cell's values scatter about the glass's. The melts were cooled under a load, which was chosen to bring six trial glasses near their measured densities. So fast a quench leaves more disorder than a real glass has, and the composition may really crystallise or unmix. VASP then calculated the cells in r²SCAN+rVV10 at one k-point, without spin. A cell counts as relaxed if no force is over 0.15 eV/Å. A learned potential proposes how the ions follow a strain or a field, and directions in which it slides are pinned. That can leave one cell's modulus a fifth too high. The moduli are Voigt's averages, an upper bound. Neighbours are counted within 0.4 Å of the sum of their covalent radii but not across four-membered rings, and their means are over the atoms. The mean bond length averages each kind of bond's median. The formation energy is from the elements' crystals and molecules, whose runs had their own cutoff and k-meshes, with no correction. The electrons' responses are plain r²SCAN's. The spectrum is of independent electrons on a finer mesh, with the empty bands raised by HSE06's shift. Tauc's line is fitted where α is 100,000 to 400,000 per cm. The index is at 1550 nm, from that spectrum alone. The index leaves out the defects' absorption, below the Tauc gap or under 0.25 eV in r²SCAN. A nearly gapless cell's index can be a fifth from the others'.", "check_against_measurements": {"summary": "Against measurements on chalcogenide films and glasses, this method's mean error, and its root-mean-square error in a change, were: density 3% low and 4% (32 cases, and 1 with no value); Young's modulus 14% low and 20% (32 cases); index 7% high and 11% (18 cases); dielectric constant κ 4% high and 24% (8 cases, and 2 with no value); Tauc gap 22% low and 29% (27 cases). Over amorphous materials of all sorts, they were 1% high and 2% for 50 bond lengths, and 1% high and 13% for 53 coordination numbers. Between like materials the Tauc gap did no better than predicting no change. There were too few cases to judge dielectric constant κ. No formation energy or thermal conductivity was compared.", "properties": {"density": {"bar": "met", "least_change_taken_as_resolved": "10%"}, "Young's modulus": {"bar": "missed, with an error in a change of 20%, against a bar of 13% and 44% for predicting no change", "least_change_taken_as_resolved": "22%"}, "refractive index": {"bar": "missed, with an error in a change of 11%, against a bar of 3.5% and 22% for predicting no change", "least_change_taken_as_resolved": "13%"}, "mean bond length": {"bar": "missed, with an error in a change of 2.7% among films, against a bar of 2% and 22% for predicting no change", "least_change_taken_as_resolved": "4%"}, "mean coordination number": {"bar": "missed, with an error in a change of 13% (15% among films), against a bar of 10% and 69% for predicting no change", "least_change_taken_as_resolved": "17%"}}, "failed": {"Tauc gap, between like materials": "an error in a change of 29%, against a bar of 9% and 24% for predicting no change"}}, "atoms_in_the_cell": {"Ge": 10, "S": 74, "Se": 5, "Te": 11}, "density_g_per_cm3": 2.9, "youngs_modulus_gpa": 11.981, "mean_coordination": 2.28, "mean_bond_length_angstrom": 2.251, "formation_energy_ev_per_atom": 0.0, "static_dielectric_constant": 8.366, "refractive_index": 2.417, "tauc_gap_ev": 1.649, "bulk_modulus_gpa": 9.894, "shear_modulus_gpa": 4.615, "electronic_dielectric_constant": 5.871, "hse06_gap_between_levels_at_gamma_ev": 1.139, "failures": [], "structure_from_the_learned_potential": {"cubic_cell_side_angstrom": 14.046, "positions_angstrom": {"Ge": [[6.252, 13.639, 6.752], [8.178, 2.233, 12.004], [10.411, 6.294, 3.359], [1.946, 7.555, 3.477], [0.692, 0.318, 7.896], [7.743, 1.788, 9.119], [13.001, 4.228, 9.309], [5.982, 8.977, 1.084], [5.57, 10.98, 12.322], [9.163, 13.131, 4.918]], "S": [[7.669, 6.712, 5.071], [8.179, 0.428, 13.353], [4.731, 1.144, 7.241], [7.114, 14.028, 4.74], [6.564, 4.061, 0.049], [4.552, 11.176, 8.367], [8.473, 4.002, 13.342], [7.41, 8.777, 7.762], [11.541, 3.524, 7.77], [11.455, 12.184, 2.532], [0.984, 2.161, 6.612], [5.754, 13.077, 11.599], [7.884, 3.258, 7.415], [2.089, 1.42, 5.079], [4.323, 6.19, 5.451], [4.493, 7.94, 13.937], [5.223, 1.239, 1.247], [11.461, 6.902, 1.568], [1.601, 6.538, 1.516], [11.129, 1.735, 1.082], [9.622, 2.017, 10.328], [12.658, 11.85, 11.068], [12.086, 3.07, 2.257], [7.69, 13.698, 8.442], [11.969, 5.597, 4.817], [12.525, 2.09, 3.995], [2.394, 12.977, 2.871], [11.791, 5.174, 10.979], [2.628, 7.854, 7.705], [9.554, 12.883, 2.742], [0.08, 8.401, 4.176], [5.443, 11.512, 6.573], [11.934, 10.796, 8.01], [3.567, 5.578, 9.597], [0.494, 5.548, 8.376], [11.873, 0.675, 12.276], [12.726, 0.799, 0.053], [7.006, 5.717, 9.776], [0.767, 10.161, 9.232], [2.397, 5.897, 4.999], [2.419, 12.811, 0.814], [0.207, 12.273, 12.255], [10.612, 2.107, 4.884], [13.766, 2.237, 10.071], [9.15, 7.947, 4.294], [7.159, 9.769, 11.252], [10.561, 0.458, 6.069], [0.796, 8.72, 10.603], [7.166, 5.66, 3.394], [6.402, 2.777, 1.716], [3.178, 3.543, 2.665], [3.207, 2.04, 1.373], [8.955, 6.118, 9.728], [8.024, 8.066, 0.745], [0.899, 12.519, 6.763], [7.795, 13.164, 11.837], [3.226, 1.22, 10.152], [1.03, 9.843, 0.17], [6.316, 2.316, 10.754], [9.329, 11.116, 5.904], [13.784, 11.353, 0.018], [10.04, 11.473, 7.813], [2.918, 10.929, 0.358], [3.461, 9.305, 3.467], [8.909, 4.589, 3.108], [12.986, 6.362, 12.129], [6.084, 11.14, 0.428], [11.111, 12.822, 12.083], [2.242, 4.428, 8.665], [3.792, 10.158, 11.313], [12.78, 0.838, 8.886], [5.441, 8.859, 3.306], [4.275, 7.994, 6.606], [2.147, 13.674, 9.482]], "Se": [[12.771, 8.47, 11.572], [2.787, 1.569, 12.264], [6.325, 4.709, 7.839], [4.15, 2.177, 5.345], [0.918, 11.382, 3.462]], "Te": [[0.698, 9.218, 6.782], [13.247, 12.497, 4.912], [3.386, 5.524, 12.176], [3.876, 5.787, 1.353], [1.375, 3.732, 12.4], [5.465, 9.173, 9.614], [10.565, 5.473, 6.784], [9.513, 9.9, 0.292], [11.769, 8.26, 7.539], [9.317, 8.59, 9.093], [11.475, 9.422, 2.188]]}}, "structure_relaxed_by_dft": {"cubic_cell_side_angstrom": 14.101, "positions_angstrom": {"Ge": [[6.316, 13.744, 6.868], [8.324, 2.272, 12.154], [10.534, 6.551, 3.314], [2.181, 7.544, 3.773], [0.495, 0.27, 7.821], [7.813, 1.787, 9.295], [13.028, 4.186, 9.142], [6.035, 8.877, 1.17], [5.612, 11.115, 12.663], [9.068, 13.086, 4.834]], "S": [[8.075, 6.877, 5.275], [8.309, 0.483, 13.527], [4.883, 1.287, 7.344], [7.059, 0.006, 4.805], [6.682, 4.343, 13.964], [4.648, 11.395, 8.674], [8.645, 4.089, 13.43], [7.646, 8.838, 8.23], [11.713, 3.386, 7.539], [11.145, 12.333, 2.151], [0.907, 2.005, 6.456], [5.753, 13.217, 11.931], [7.955, 3.346, 7.649], [2.204, 1.039, 5.192], [4.527, 5.926, 5.52], [4.385, 7.93, 0.132], [5.333, 1.601, 1.428], [11.828, 7.067, 1.679], [1.47, 6.679, 1.868], [11.183, 1.514, 1.06], [9.732, 1.986, 10.435], [12.698, 11.831, 10.953], [11.896, 3.056, 2.147], [7.726, 13.752, 8.588], [11.949, 6.042, 5.018], [12.225, 2.401, 4.068], [2.042, 13.425, 2.447], [11.778, 5.309, 10.678], [3.052, 7.918, 7.729], [9.237, 12.91, 2.618], [0.526, 8.707, 4.864], [5.398, 11.641, 6.805], [11.782, 10.547, 7.73], [3.479, 5.671, 9.827], [0.539, 5.528, 8.326], [12.007, 0.607, 12.264], [12.801, 0.625, 0.037], [6.834, 5.852, 9.922], [0.749, 10.174, 8.79], [2.563, 5.855, 5.262], [2.423, 12.763, 0.475], [0.197, 12.207, 12.12], [10.339, 2.068, 4.878], [13.773, 2.265, 10.065], [9.132, 8.184, 4.059], [7.227, 9.998, 11.496], [10.546, 0.302, 5.934], [1.042, 8.888, 10.285], [7.405, 5.504, 3.912], [6.34, 3.349, 1.658], [2.826, 3.422, 2.623], [3.345, 2.17, 1.132], [8.773, 5.94, 10.168], [8.031, 7.938, 0.574], [0.067, 12.497, 6.736], [7.808, 13.276, 12.047], [3.168, 1.125, 10.007], [1.041, 9.741, 14.091], [6.416, 2.345, 10.951], [9.024, 11.137, 5.938], [13.838, 11.206, 13.919], [10.03, 11.589, 7.686], [2.908, 10.854, 0.565], [3.736, 9.236, 3.704], [9.172, 4.726, 3.137], [13.138, 6.325, 11.807], [6.114, 11.097, 0.715], [11.161, 12.88, 11.971], [2.277, 4.469, 8.773], [3.852, 10.271, 11.6], [12.758, 0.821, 8.967], [5.703, 8.737, 3.45], [4.811, 7.615, 6.901], [2.119, 13.647, 9.237]], "Se": [[13.131, 8.44, 11.241], [2.669, 1.409, 12.126], [6.316, 4.715, 7.957], [4.142, 2.049, 5.394], [0.942, 11.693, 3.295]], "Te": [[1.916, 9.835, 6.479], [13.027, 12.67, 4.478], [3.219, 5.456, 12.391], [3.673, 5.672, 1.576], [1.298, 3.586, 12.378], [5.531, 9.381, 9.919], [10.393, 5.22, 6.684], [9.589, 9.642, 14.063], [11.287, 8.134, 7.364], [9.507, 8.364, 9.535], [11.394, 9.698, 2.064]]}}, "run_times": ["melt and quench on a learned NEP in LAMMPS, and an anneal on PET-MAD-S 1.6, 6 runs (100 atoms): 1,057 to 2,474 s each on 4 vCPUs (AMD EPYC).", "r²SCAN+rVV10 relaxation in VASP, 6 runs (100 atoms): 642 to 2,337 s each on 16 vCPUs (AMD EPYC, Intel Xeon).", "r²SCAN response to a field in VASP, with no result, 2 runs: 109 to 123 s each on 16 vCPUs (AMD EPYC).", "r²SCAN+rVV10 elastic constants in VASP, 5 runs (100 atoms): 1,090 to 1,408 s each on 16 vCPUs (AMD EPYC, Intel Xeon).", "HSE06 levels in VASP, 4 runs (100 atoms): 169 to 1,323 s each on 16 vCPUs (AMD EPYC).", "r²SCAN optical spectrum in VASP, 4 runs (100 atoms): 604 to 780 s each on 16 vCPUs (AMD EPYC, Intel Xeon).", "r²SCAN response to a field in VASP, 2 runs (100 atoms): 1,781 to 3,397 s each on 16 vCPUs (AMD EPYC, Intel Xeon).", "r²SCAN+rVV10 force constants in VASP, 2 runs (100 atoms): 555 to 701 s each on 16 vCPUs (AMD EPYC, Intel Xeon).", "r²SCAN+rVV10 elastic constants in VASP, with no result: 179 s on 16 vCPUs (Intel Xeon)."]}